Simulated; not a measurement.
{"formula": "W3Mo", "space_group": "Immm", "property": "phonon spectrum", "method": {"name": "harmonic phonons by finite displacements in r²SCAN", "program": "The DFT code for the forces and phonopy 4.13 for the interpolation, with our own scripts for the force constants and sums", "known_error": "In our tests on crystals that r²SCAN makes metals without moments, the entropy at 298 K was typically 2% from the measured one and at worst 13% too low (13 crystals), the highest optical frequency at Γ, without any longitudinal shift, typically 4% and at worst 14% (14), and the zone's boundary wasn't tested."}, "notes": ["The force constants are from frozen waves at 12 distinct wavevectors, on a superlattice that is at least 10 Å across.", "The electrons are smeared by 0.15 eV, which weakens any anomaly that comes from the Fermi surface.", "The sums over the modes are given whether or not the crystal survives to each temperature, and leave out anharmonicity, thermal expansion and the electrons' part.", "The k-points can move a metal's low modes far: in our tests a denser mesh raised one by half in one metal, and made a large imaginary one real in another.", "An instability that the Fermi surface causes between the calculated wavevectors could be missed, as could a weak one to a uniform strain.", "The Debye temperature is that of a Debye spectrum with the same mean frequency, and can lie far from the usual one, which rests on the sound waves.", "The dispersion's lines are in the reciprocal axes of the conventional cell, and run from Γ up to the wave that doubles the primitive cell. A point with * is interpolated, which is least sure for the lowest branches, and can make a real mode imaginary.", "Wavevectors q are in the reciprocal axes of the conventional cell.", "The values leave out spin–orbit coupling."], "values": {"has_imaginary_modes": false, "highest_frequency_cm-1": 268, "optical_frequencies_at_gamma_cm-1": [127, 153, 159, 176, 183, 198, 204, 242, 259], "frequencies_at_zone_boundary_cm-1": {"q = (0, 0, 1)": [98, 104, 107, 116, 140, 152, 162, 170, 185, 191, 222, 246], "q = (0, 1/2, 1/2)": [108, 110, 121, 127, 149, 153, 165, 178, 182, 210, 226, 257], "q = (1/2, 1/2, 0)": [124, 134, 152, 152, 160, 165, 174, 198, 198, 235, 244, 268], "q = (1/2, 0, 1/2)": [133, 143, 146, 157, 163, 175, 185, 193, 201, 225, 232, 262]}, "dispersion_cm-1": {"(ζ, 0, 0)": {"ζ = 0": [0, 0, 0, 127, 153, 159, 176, 183, 198, 204, 242, 259], "ζ = 1/4*": [74, 82, 131, 166, 167, 178, 181, 193, 194, 232, 235, 244], "ζ = 1/2": [133, 134, 152, 163, 168, 171, 183, 193, 199, 225, 228, 261], "ζ = 3/4*": [129, 131, 134, 139, 159, 165, 166, 172, 183, 221, 231, 238], "ζ = 1": [98, 104, 107, 116, 140, 152, 162, 170, 185, 191, 222, 246]}, "(0, ζ, 0)": {"ζ = 0": [0, 0, 0, 127, 153, 159, 176, 183, 198, 204, 242, 259], "ζ = 1/4*": [58, 60, 95, 133, 148, 157, 170, 177, 179, 212, 247, 258], "ζ = 1/2": [102, 108, 131, 133, 140, 141, 169, 178, 189, 201, 241, 246], "ζ = 3/4*": [109, 113, 116, 123, 139, 145, 174, 179, 186, 192, 228, 238], "ζ = 1": [98, 104, 107, 116, 140, 152, 162, 170, 185, 191, 222, 246]}, "(0, 0, ζ)": {"ζ = 0": [0, 0, 0, 127, 153, 159, 176, 183, 198, 204, 242, 259], "ζ = 1/4*": [28, 30, 50, 130, 153, 156, 179, 179, 196, 202, 243, 254], "ζ = 1/2": [53, 59, 96, 130, 146, 151, 170, 184, 189, 196, 242, 244], "ζ = 3/4*": [76, 85, 123, 131, 135, 144, 162, 180, 189, 189, 229, 245], "ζ = 1": [98, 104, 107, 116, 140, 152, 162, 170, 185, 191, 222, 246]}}, "density_of_states": {"bin_width_cm-1": 20, "percent_of_modes": [0, 0, 1, 1, 3, 5, 11, 19, 19, 13, 5, 12, 8, 2]}, "mean_frequency_cm-1": 173, "mean_frequency_by_element_cm-1": {"W": 158, "Mo": 219}, "debye_temperature_of_the_mean_frequency_K": 333, "widest_gap_cm-1": 0, "zero_point_energy_meV_per_atom": 32.3, "vibrational_free_energy_meV_per_atom": {"50 K": 32, "100 K": 29, "200 K": 13, "298 K": -14, "600 K": -141, "1000 K": -369}, "vibrational_entropy_J_per_K_mol_atoms": {"50 K": 1.8, "100 K": 8.9, "200 K": 22.1, "298 K": 31.2, "600 K": 48.0, "1000 K": 60.6}, "isochoric_heat_capacity_J_per_K_mol_atoms": {"50 K": 5.3, "100 K": 15.2, "200 K": 21.8, "298 K": 23.5, "600 K": 24.6, "1000 K": 24.8}, "isochoric_specific_heat_at_298_K_J_per_g_K": 0.145, "mean_on_site_force_constant_N_per_m": {"W": 286, "Mo": 280}, "rms_displacement_along_one_axis_at_298_K_Å": {"W": 0.047, "Mo": 0.047}, "rms_displacement_along_one_axis_at_0_K_Å": {"W": 0.025, "Mo": 0.029}, "rms_displacement_by_axis_at_298_K_Å": {"W": {"a": 0.046, "b": 0.046, "c": 0.047}, "Mo": {"a": 0.047, "b": 0.048, "c": 0.048}}}, "structure": {"cell": {"a": 3.164, "b": 4.476, "c": 8.95}, "sites": [["W", "2a", 0, 0, 0], ["W", "4j", 0.5, 0, 0.2501], ["Mo", "2c", 0.5, 0.5, 0]], "relaxed_in": "r²SCAN", "starting_structure": "a calculated one from the Alexandria database"}, "ground_state": {"method": "r²SCAN", "program": "dft", "energy_above_hull_meV_per_atom": 2, "magnetic_order": "none"}, "notes_on_the_results": {"notes": ["The zone's boundary is listed only where a wave doubles the cell. The softest mode there has 100% of its kinetic energy on W, and moves the atoms mostly along a. W moves furthest.", "The spectrum has no gap wider than 6 cm⁻¹."]}, "run_times": {"this_property": ["r²SCAN single point (4 atoms, 3,072 k-points): 12 s on 4 vCPUs (AMD EPYC).", "r²SCAN single point, 44 runs: from 26 s (4 atoms, 3,072 k-points) to 5.2 min (16 atoms, 768 k-points) on 16 vCPUs (Intel Xeon), summing to 81 min.", "phonopy, phonon spectrum and thermal properties from given force constants (4 atoms): 2 s on 4 vCPUs (AMD EPYC).", "phonopy, phonon density of states from given force constants (4 atoms): 1 s on 4 vCPUs (AMD EPYC).", "phonopy, phonon dispersion from given force constants (4 atoms): 1 s on 4 vCPUs (AMD EPYC).", "Together these used 22 vCPU-hours."]}}